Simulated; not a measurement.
{"formula": "IrF3", "space_group": "R-3c", "property": "infrared spectrum", "method": {"name": "r²SCAN, from the harmonic vibrations at Γ and the Born charges", "program": "dft", "known_error": "In our tests of r²SCAN on 200 measured infrared and Raman lines of 41 crystals, half of the frequencies were within 1.6% and nine in ten within 7%, soft ones worst, but no intensity was compared with a measurement."}, "notes": ["By symmetry, the optical modes are A1g + 3Eg, seen in Raman spectra alone; 2A2u + 4Eu, seen in infrared spectra alone; and 2A1u + 2A2g, seen in neither.", "The lines are at their harmonic, transverse frequencies. Stability away from Γ wasn't calculated. Only some are described one by one, mostly the strongest. Intensities are areas, averaged over directions and for a mole of the formula as it's written. A relative one has the largest as 100, and is null where symmetry forbids the line. Brackets give the direction of the field that is absorbed. Only the main shares of the kinetic energy are given. A line with no motion named may still stretch bonds.", "The values leave out spin–orbit coupling.", "The remaining notes are on the crystal's structure and ground state.", "In our tests on compounds of Rh, Ir, Pd, Pt or Au with oxygen or a halogen, the gap in r²SCAN was typically 30 to 50% narrower than HSE06's, which may itself be too wide."], "structure": {"cell": {"a": 4.942, "c": 13.718}, "sites": [["Ir", "6b", 0, 0, 0], ["F", "18e", 0.3302, 0, 0.25]], "relaxed_in": "r²SCAN", "starting_structure": "a measured one from the Crystallography Open Database"}, "values": {"infrared_active_lines": 6, "strongest_line_cm-1": 543, "its_intensity_km_per_mol": 575, "total_intensity_km_per_mol": 914, "highest_polar_longitudinal_frequency_cm-1": 601, "lines": [{"frequency_cm-1": 170, "symmetry": "Eg", "relative_intensity": null, "raman_active": true, "kinetic_energy": "F 100%"}, {"frequency_cm-1": 540, "symmetry": "A2u (∥ c)", "relative_intensity": 58, "raman_active": false, "kinetic_energy": "F 88%", "motion": "stretches Ir–F"}, {"frequency_cm-1": 543, "symmetry": "Eu (⊥ c)", "relative_intensity": 100, "raman_active": false, "kinetic_energy": "F 86%", "motion": "stretches Ir–F"}, {"frequency_cm-1": 585, "symmetry": "Eg", "relative_intensity": null, "raman_active": true, "kinetic_energy": "F 100%", "motion": "stretches Ir–F"}], "all_absorbing_lines_cm-1": [195, 223, 223, 451, 540, 543], "their_relative_intensities": [0, 0, 0, 0, 58, 100]}, "ground_state": {"method": "r²SCAN", "program": "dft", "energy_above_hull_meV_per_atom": 0, "magnetic_order": "none"}, "notes_on_the_results": {"notes": ["The Born charges, as means over directions and each element's atoms, are 2.76 for Ir and −0.92 for F."]}, "run_times": {"this_property": ["r²SCAN DFPT Γ-point phonons, permittivity and Born charges with their ground state (8 atoms, 196 k-points, 256-point k-mesh for the field's response in a reduced basis): 2.3 min on 16 vCPUs (Intel Xeon)."]}}